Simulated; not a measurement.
{"material": "amorphous Ta₀.₈Hf₀.₂O₂.₄ on Si", "family": "amorphous insulators on silicon, germanium and other cubic channels", "design": {"channel": "Si", "host": "Ta", "guest": "Hf", "share": 0.2, "nitrogen": 0}, "what": "one periodic stack of amorphous Ta₀.₈Hf₀.₂O₂.₄ and Si(001), with two interfaces", "formula": "Hf6Ta24O88Si88", "method": "A stack is periodic, with two abrupt interfaces on Si(001), and has no native oxide, interlayer, hydrogen or fixed charge. The insulator has just enough extra anions to take the electrons of the faces' cut bonds. The insulator was melted and quenched between the faces by the learned potential PET-MAD, with every mass set to 25 u, under restraints that keep the channel whole, its back bonds free of anions, the anions apart and the film unpolarised. Then r²SCAN relaxed it for up to about eight steps at one k-point, with the channel's inner planes held, and lined up the two sides by the potentials at their atoms. The insulator's edges are medians over 6 cells of the glass alone, which PET-MAD quenched and r²SCAN relaxed. They are from PBE0 with 1/ε∞ of exact exchange, in one snapshot of PET-MAD's zero-point and 300 K vibrations. The channel's edges are HSE06's at r²SCAN's lattice, with the valence edge raised as spin–orbit coupling raises r²SCAN's. The code is our DFT code, but for the channel's lattice and spin–orbit shift and the glass's ε∞, which are VASP's.", "check_against_measurements": {"summary": "This method failed its check, against internal photoemission from one group on 12 channels and photoemission from seven groups on silicon. Between channels, a change in the insulator's conduction edge over the channel's valence edge was 0.68 eV off (root mean square), where 0.5 was allowed and predicting no change gives 0.70. A change of insulator was 0.69 eV off for electrons, against 0.64, and 0.87 for holes, against 0.92. Without silica, both were about twice as far off as predicting no change. Against internal photoemission, the conduction edges of insulators other than silica lay 0.5 eV too low on silicon, on average, and 0.5 eV too high on germanium. Barriers for holes were 0.7 eV too high on average, and Al₂O₃'s and HfO₂'s on silicon 0.9 to 2.3 eV too high. Nine of the alloy channels weren't compared, SiGe among them. The channel's gap, which the barrier for electrons subtracts, is unchecked, as are the density, the permittivity and the bonds.", "properties": {}}, "caveats": ["The potential feels no long-range field, and it sets where the ions near the interface end up, and so the interface's dipole. Melting eight pairs again in r²SCAN moved their mean barriers by up to 0.7 eV, and the standard errors leave that out.", "A stack has a gap if r²SCAN gives it over 0.3 eV at its one k-point. The others are averaged in, and the mean is unsound if they are the majority.", "By our own rule, a cell is partly crystallised if its cations' strongest Bragg peak is over half a perfect crystal's. Glassy ones have 0.15 to 0.4 of it, and some lie between.", "The hybrid's gaps of these glasses can miss those of real films by about 2 eV either way. Silica's is 9.9 eV against a measured 8.9 (Afanas'ev and Stesmans, 2000)."], "against_photoemission": "This very pair wasn't compared. In the check's Ta₂O₅ on Si, the barrier for holes is 0.53 eV above one group's measured value. This design may miss by another amount.", "this_stack": {"electron_barrier_ev": 0.392, "hole_barrier_ev": 4.248, "r2scan_gap_at_one_k_point_ev": 0.43}, "mean_of_all_stacks": {"electron_barrier_ev": 0.669, "hole_barrier_ev": 3.971, "percent_with_a_gap": 100.0}, "partly_crystallised": false, "strongest_bragg_peak_of_the_cations": 0.338, "mean_atom_of_the_channel_faces": {"bonds_to_insulator_anions": 2.062, "bonds_to_insulator_cations": 0.0, "bonds_along_the_face": 0.0, "share_with_under_four_bonds": 0.0}, "largest_force_left_ev_angstrom": 0.042, "quench_ps": 13.8, "structure_from_learned_potential": {"lattice_angstrom": [[10.88, 0.0, 0.0], [0.0, 10.88, 0.0], [0.0, 0.0, 30.203]], "sites_fractional": [["Si", 0.0191, 0.0178, 0.4511], ["Si", 0.2153, 0.2318, 0.4466], ["Si", 0.0154, 0.5279, 0.4458], ["Si", 0.2334, 0.728, 0.4529], ["Si", 0.5076, 0.0183, 0.4486], ["Si", 0.7173, 0.2198, 0.4465], ["Si", 0.508, 0.5242, 0.4548], ["Si", 0.7136, 0.7327, 0.4503], ["Si", 0.1158, 0.3775, 0.4025], ["Si", 0.3671, 0.1277, 0.405], ["Si", 0.1278, 0.8743, 0.4076], ["Si", 0.3716, 0.6235, 0.4058], ["Si", 0.6151, 0.3771, 0.408], ["Si", 0.8698, 0.1169, 0.4055], ["Si", 0.6131, 0.8734, 0.4043], ["Si", 0.865, 0.6317, 0.4056], ["Si", 0.9927, 0.2465, 0.36], ["Si", 0.2489, 0.9973, 0.3604], ["Si", 0.9981, 0.7529, 0.3614], ["Si", 0.2498, 0.4977, 0.3599], ["Si", 0.4957, 0.252, 0.3608], ["Si", 0.7465, 0.9935, 0.3602], ["Si", 0.4937, 0.7472, 0.3596], ["Si", 0.7468, 0.4972, 0.3616], ["Si", 0.125, 0.125, 0.3152], ["Si", 0.375, 0.375, 0.3152], ["Si", 0.125, 0.625, 0.3152], ["Si", 0.375, 0.875, 0.3152], ["Si", 0.625, 0.125, 0.3152], ["Si", 0.875, 0.375, 0.3152], ["Si", 0.625, 0.625, 0.3152], ["Si", 0.875, 0.875, 0.3152], ["Si", 0.0, 0.0, 0.2702], ["Si", 0.25, 0.25, 0.2702], ["Si", 0.0, 0.5, 0.2702], ["Si", 0.25, 0.75, 0.2702], ["Si", 0.5, 0.0, 0.2702], ["Si", 0.75, 0.25, 0.2702], ["Si", 0.5, 0.5, 0.2702], ["Si", 0.75, 0.75, 0.2702], ["Si", 0.125, 0.375, 0.2251], ["Si", 0.375, 0.125, 0.2251], ["Si", 0.125, 0.875, 0.2251], ["Si", 0.375, 0.625, 0.2251], ["Si", 0.625, 0.375, 0.2251], ["Si", 0.875, 0.125, 0.2251], ["Si", 0.625, 0.875, 0.2251], ["Si", 0.875, 0.625, 0.2251], ["Si", 0.0, 0.25, 0.1801], ["Si", 0.25, 0.0, 0.1801], ["Si", 0.0, 0.75, 0.1801], ["Si", 0.25, 0.5, 0.1801], ["Si", 0.5, 0.25, 0.1801], ["Si", 0.75, 0.0, 0.1801], ["Si", 0.5, 0.75, 0.1801], ["Si", 0.75, 0.5, 0.1801], ["Si", 0.125, 0.125, 0.1351], ["Si", 0.375, 0.375, 0.1351], ["Si", 0.125, 0.625, 0.1351], ["Si", 0.375, 0.875, 0.1351], ["Si", 0.625, 0.125, 0.1351], ["Si", 0.875, 0.375, 0.1351], ["Si", 0.625, 0.625, 0.1351], ["Si", 0.875, 0.875, 0.1351], ["Si", 0.0061, 0.9957, 0.0918], ["Si", 0.2535, 0.2512, 0.0877], ["Si", 0.0021, 0.4975, 0.09], ["Si", 0.2513, 0.7465, 0.087], ["Si", 0.4981, 0.003, 0.0889], ["Si", 0.748, 0.2514, 0.0893], ["Si", 0.4929, 0.4998, 0.0889], ["Si", 0.7505, 0.7502, 0.0926], ["Si", 0.1274, 0.3795, 0.0438], ["Si", 0.3868, 0.1312, 0.0396], ["Si", 0.1334, 0.8823, 0.0428], ["Si", 0.3569, 0.6057, 0.0391], ["Si", 0.6229, 0.3801, 0.0441], ["Si", 0.8798, 0.1202, 0.0495], ["Si", 0.6261, 0.8724, 0.0481], ["Si", 0.8763, 0.6285, 0.0483], ["Si", 0.0146, 0.2304, 0.0042], ["Si", 0.2309, 0.0368, 0.9967], ["Si", 0.9822, 0.7714, 0.005], ["Si", 0.3057, 0.4763, 0.9671], ["Si", 0.4905, 0.2848, 0.9914], ["Si", 0.7796, 0.9725, 0.006], ["Si", 0.5163, 0.7226, 0.0088], ["Si", 0.7275, 0.5326, 0.0045], ["O", 0.6138, 0.6281, 0.4674], ["O", 0.0862, 0.0921, 0.6137], ["O", 0.2128, 0.3732, 0.7006], ["Ta", 0.1712, 0.2191, 0.7432], ["O", 0.789, 0.9869, 0.848], ["Ta", 0.3561, 0.8866, 0.8092], ["O", 0.776, 0.2751, 0.4908], ["O", 0.8467, 0.655, 0.8854], ["Hf", 0.3495, 0.0639, 0.8914], ["O", 0.0136, 0.9018, 0.7896], ["O", 0.5124, 0.3119, 0.8325], ["O", 0.5141, 0.9526, 0.6689], ["Ta", 0.9782, 0.4755, 0.7669], ["O", 0.1192, 0.1346, 0.985], ["Ta", 0.3895, 0.8704, 0.5437], ["O", 0.1198, 0.6294, 0.4603], ["Hf", 0.0552, 0.0129, 0.8398], ["O", 0.0339, 0.7034, 0.9593], ["Ta", 0.3495, 0.6003, 0.6209], ["O", 0.1151, 0.129, 0.4632], ["Ta", 0.369, 0.9958, 0.6983], ["O", 0.6593, 0.8575, 0.9058], ["O", 0.4062, 0.724, 0.5845], ["O", 0.6297, 0.0972, 0.7949], ["O", 0.0469, 0.8182, 0.5795], ["O", 0.8783, 0.8701, 0.9868], ["O", 0.7725, 0.2015, 0.8939], ["Ta", 0.6777, 0.4392, 0.7316], ["O", 0.0338, 0.8893, 0.6697], ["O", 0.277, 0.9047, 0.653], ["O", 0.133, 0.1183, 0.7894], ["O", 0.7859, 0.4757, 0.9596], ["O", 0.3889, 0.4582, 0.5903], ["O", 0.4568, 0.1184, 0.73], ["Ta", 0.8915, 0.842, 0.5359], ["Ta", 0.2374, 0.5636, 0.8224], ["Ta", 0.1391, 0.3239, 0.8851], ["O", 0.3933, 0.0748, 0.8197], ["O", 0.2978, 0.7684, 0.4993], ["O", 0.7508, 0.2793, 0.7241], ["Ta", 0.6989, 0.0463, 0.9006], ["O", 0.4168, 0.5299, 0.9363], ["O", 0.5261, 0.8706, 0.7957], ["O", 0.6592, 0.5225, 0.7843], ["O", 0.8786, 0.5066, 0.8149], ["O", 0.5429, 0.3031, 0.9403], ["Ta", 0.4854, 0.1916, 0.7889], ["Ta", 0.806, 0.6534, 0.675], ["O", 0.3591, 0.4973, 0.8553], ["Ta", 0.8609, 0.3753, 0.5322], ["O", 0.7714, 0.9362, 0.7454], ["Ta", 0.6934, 0.9264, 0.7987], ["O", 0.2939, 0.2366, 0.8891], ["O", 0.7494, 0.0855, 0.6503], ["Ta", 0.1306, 0.9273, 0.6206], ["Hf", 0.0388, 0.6112, 0.581], ["O", 0.1852, 0.6277, 0.6253], ["O", 0.9332, 0.2146, 0.5555], ["Ta", 0.0472, 0.2589, 0.5969], ["O", 0.1194, 0.638, 0.8657], ["O", 0.2032, 0.3028, 0.5752], ["Ta", 0.5239, 0.7616, 0.9069], ["O", 0.9555, 0.0893, 0.7168], ["O", 0.9709, 0.4063, 0.891], ["O", 0.6272, 0.6363, 0.9862], ["O", 0.2883, 0.0038, 0.9482], ["Ta", 0.3571, 0.435, 0.723], ["O", 0.918, 0.6711, 0.5369], ["O", 0.7671, 0.8117, 0.4919], ["O", 0.1449, 0.4018, 0.8296], ["O", 0.3198, 0.2846, 0.7673], ["O", 0.1915, 0.4323, 0.934], ["O", 0.1068, 0.5807, 0.7702], ["O", 0.9538, 0.4622, 0.4884], ["O", 0.7277, 0.0404, 0.9615], ["O", 0.3381, 0.5394, 0.7684], ["Hf", 0.9513, 0.9019, 0.73], ["O", 0.402, 0.5564, 0.6789], ["O", 0.6149, 0.1176, 0.4614], ["O", 0.7309, 0.7519, 0.8145], ["O", 0.0019, 0.8801, 0.8856], ["O", 0.2927, 0.7317, 0.815], ["O", 0.0194, 0.3147, 0.7516], ["O", 0.4298, 0.4812, 0.4987], ["O", 0.5725, 0.6188, 0.8729], ["O", 0.9908, 0.4292, 0.58], ["O", 0.2261, 0.1129, 0.6985], ["O", 0.3188, 0.9032, 0.7479], ["O", 0.5204, 0.3599, 0.7311], ["O", 0.7389, 0.4513, 0.557], ["Ta", 0.8322, 0.354, 0.9183], ["Ta", 0.8472, 0.1827, 0.6855], ["O", 0.3535, 0.3482, 0.9896], ["O", 0.4449, 0.9631, 0.4929], ["O", 0.9186, 0.619, 0.6325], ["O", 0.7032, 0.4371, 0.8776], ["O", 0.0567, 0.1728, 0.8764], ["Ta", 0.2963, 0.4182, 0.5362], ["Hf", 0.5112, 0.4228, 0.8883], ["Hf", 0.6518, 0.9353, 0.6242], ["O", 0.2603, 0.9485, 0.568], ["O", 0.9504, 0.2813, 0.6516], ["O", 0.2648, 0.3018, 0.4905], ["O", 0.5351, 0.0775, 0.8943], ["O", 0.797, 0.914, 0.5783], ["O", 0.4591, 0.7869, 0.9634], ["Ta", 0.7352, 0.5931, 0.8396], ["O", 0.8594, 0.5006, 0.7216], ["O", 0.6605, 0.5434, 0.6836], ["O", 0.9264, 0.2711, 0.963], ["O", 0.8875, 0.7323, 0.7199], ["Ta", 0.0011, 0.717, 0.8986], ["O", 0.4212, 0.8618, 0.8751], ["O", 0.5318, 0.9276, 0.5753], ["O", 0.9754, 0.9555, 0.498], ["O", 0.1854, 0.5408, 0.5404], ["O", 0.2261, 0.96, 0.8517], ["O", 0.7118, 0.7779, 0.6507]]}, "structure_after_r2scan": {"lattice_angstrom": [[10.88, 0.0, 0.0], [0.0, 10.88, 0.0], [0.0, 0.0, 30.203]], "sites_fractional": [["Si", 0.029, 0.0158, 0.4507], ["Si", 0.2226, 0.2289, 0.4457], ["Si", 0.0224, 0.5278, 0.4472], ["Si", 0.2401, 0.7264, 0.4533], ["Si", 0.5158, 0.0192, 0.4485], ["Si", 0.7229, 0.2211, 0.4478], ["Si", 0.5189, 0.5228, 0.4531], ["Si", 0.7228, 0.7302, 0.45], ["Si", 0.1209, 0.3772, 0.4036], ["Si", 0.3732, 0.1256, 0.4047], ["Si", 0.1347, 0.8728, 0.4074], ["Si", 0.3767, 0.622, 0.4063], ["Si", 0.6225, 0.3757, 0.4075], ["Si", 0.8752, 0.1171, 0.4074], ["Si", 0.6202, 0.8732, 0.4052], ["Si", 0.8723, 0.6293, 0.4059], ["Si", 0.9951, 0.2479, 0.3606], ["Si", 0.2516, 0.9984, 0.3599], ["Si", 0.0011, 0.7536, 0.3612], ["Si", 0.2518, 0.4985, 0.36], ["Si", 0.4987, 0.2529, 0.3605], ["Si", 0.7501, 0.9963, 0.3606], ["Si", 0.4968, 0.749, 0.36], ["Si", 0.7501, 0.4987, 0.3611], ["Si", 0.125, 0.125, 0.3152], ["Si", 0.375, 0.375, 0.3152], ["Si", 0.125, 0.625, 0.3152], ["Si", 0.375, 0.875, 0.3152], ["Si", 0.625, 0.125, 0.3152], ["Si", 0.875, 0.375, 0.3152], ["Si", 0.625, 0.625, 0.3152], ["Si", 0.875, 0.875, 0.3152], ["Si", 0.0, 0.0, 0.2702], ["Si", 0.25, 0.25, 0.2702], ["Si", 0.0, 0.5, 0.2702], ["Si", 0.25, 0.75, 0.2702], ["Si", 0.5, 0.0, 0.2702], ["Si", 0.75, 0.25, 0.2702], ["Si", 0.5, 0.5, 0.2702], ["Si", 0.75, 0.75, 0.2702], ["Si", 0.125, 0.375, 0.2251], ["Si", 0.375, 0.125, 0.2251], ["Si", 0.125, 0.875, 0.2251], ["Si", 0.375, 0.625, 0.2251], ["Si", 0.625, 0.375, 0.2251], ["Si", 0.875, 0.125, 0.2251], ["Si", 0.625, 0.875, 0.2251], ["Si", 0.875, 0.625, 0.2251], ["Si", 0.0, 0.25, 0.1801], ["Si", 0.25, 0.0, 0.1801], ["Si", 0.0, 0.75, 0.1801], ["Si", 0.25, 0.5, 0.1801], ["Si", 0.5, 0.25, 0.1801], ["Si", 0.75, 0.0, 0.1801], ["Si", 0.5, 0.75, 0.1801], ["Si", 0.75, 0.5, 0.1801], ["Si", 0.125, 0.125, 0.1351], ["Si", 0.375, 0.375, 0.1351], ["Si", 0.125, 0.625, 0.1351], ["Si", 0.375, 0.875, 0.1351], ["Si", 0.625, 0.125, 0.1351], ["Si", 0.875, 0.375, 0.1351], ["Si", 0.625, 0.625, 0.1351], ["Si", 0.875, 0.875, 0.1351], ["Si", 0.0071, 0.9947, 0.092], ["Si", 0.2498, 0.2568, 0.0872], ["Si", 0.0031, 0.4952, 0.0899], ["Si", 0.2505, 0.7486, 0.0865], ["Si", 0.4965, 0.0061, 0.0891], ["Si", 0.7488, 0.2516, 0.0901], ["Si", 0.4941, 0.499, 0.0888], ["Si", 0.7529, 0.7477, 0.093], ["Si", 0.1331, 0.3925, 0.0409], ["Si", 0.3891, 0.1402, 0.0394], ["Si", 0.138, 0.8879, 0.0413], ["Si", 0.3644, 0.613, 0.0392], ["Si", 0.6306, 0.3849, 0.0442], ["Si", 0.8794, 0.1202, 0.0509], ["Si", 0.6292, 0.8754, 0.051], ["Si", 0.8808, 0.6293, 0.0474], ["Si", 0.0151, 0.2356, 0.0094], ["Si", 0.2345, 0.0496, 0.9961], ["Si", 0.9845, 0.7771, 0.0056], ["Si", 0.3231, 0.501, 0.9685], ["Si", 0.5007, 0.294, 0.9914], ["Si", 0.7787, 0.9725, 0.0091], ["Si", 0.5231, 0.7311, 0.0107], ["Si", 0.7324, 0.5368, 0.0025], ["O", 0.6224, 0.6272, 0.4679], ["O", 0.103, 0.0817, 0.613], ["O", 0.238, 0.3563, 0.6951], ["Ta", 0.1882, 0.2114, 0.7405], ["O", 0.7888, 0.9796, 0.8535], ["Ta", 0.3793, 0.8872, 0.8139], ["O", 0.7741, 0.2804, 0.4933], ["O", 0.8653, 0.6507, 0.8851], ["Hf", 0.3387, 0.1052, 0.8896], ["O", 0.0414, 0.8996, 0.7917], ["O", 0.5281, 0.312, 0.8284], ["O", 0.5422, 0.9404, 0.6705], ["Ta", 0.9974, 0.4704, 0.7706], ["O", 0.1184, 0.1431, 0.9865], ["Ta", 0.4074, 0.8644, 0.543], ["O", 0.124, 0.6314, 0.4632], ["Hf", 0.0825, 0.0127, 0.8404], ["O", 0.0395, 0.7119, 0.9593], ["Ta", 0.3744, 0.5906, 0.619], ["O", 0.1235, 0.1272, 0.4644], ["Ta", 0.3953, 0.9866, 0.698], ["O", 0.6481, 0.8452, 0.9073], ["O", 0.4293, 0.7143, 0.5821], ["O", 0.6441, 0.0906, 0.7945], ["O", 0.0701, 0.8099, 0.5815], ["O", 0.8781, 0.8741, 0.9875], ["O", 0.7726, 0.1831, 0.9006], ["Ta", 0.6989, 0.4334, 0.7319], ["O", 0.0589, 0.8837, 0.6718], ["O", 0.3005, 0.893, 0.6544], ["O", 0.146, 0.1194, 0.7895], ["O", 0.786, 0.4752, 0.9572], ["O", 0.4104, 0.4464, 0.5895], ["O", 0.4783, 0.1219, 0.726], ["Ta", 0.9075, 0.8344, 0.5348], ["Ta", 0.2475, 0.581, 0.8187], ["Ta", 0.1633, 0.3499, 0.8863], ["O", 0.405, 0.0784, 0.8186], ["O", 0.3078, 0.767, 0.4997], ["O", 0.7735, 0.2753, 0.7229], ["Ta", 0.6844, 0.0283, 0.9051], ["O", 0.4318, 0.5536, 0.9331], ["O", 0.5486, 0.8686, 0.8035], ["O", 0.6796, 0.5166, 0.7849], ["O", 0.8956, 0.4894, 0.8188], ["O", 0.5606, 0.3108, 0.9407], ["Ta", 0.5068, 0.1873, 0.7853], ["Ta", 0.8275, 0.6457, 0.6746], ["O", 0.3712, 0.5161, 0.8515], ["Ta", 0.8741, 0.3683, 0.5336], ["O", 0.801, 0.9398, 0.7496], ["Ta", 0.7166, 0.9164, 0.8018], ["O", 0.3415, 0.2913, 0.8901], ["O", 0.7722, 0.0735, 0.6513], ["Ta", 0.1529, 0.9192, 0.6214], ["Hf", 0.0616, 0.603, 0.5815], ["O", 0.2103, 0.618, 0.625], ["O", 0.9549, 0.2095, 0.5527], ["Ta", 0.0688, 0.2504, 0.5949], ["O", 0.1357, 0.6495, 0.8661], ["O", 0.2263, 0.2913, 0.5752], ["Ta", 0.5194, 0.731, 0.9122], ["O", 0.9812, 0.0855, 0.7172], ["O", 0.9871, 0.3675, 0.8943], ["O", 0.6309, 0.643, 0.9849], ["O", 0.2925, 0.0324, 0.946], ["Ta", 0.3748, 0.426, 0.7204], ["O", 0.9379, 0.665, 0.5393], ["O", 0.7796, 0.8026, 0.4934], ["O", 0.1501, 0.4182, 0.8291], ["O", 0.3325, 0.2781, 0.7659], ["O", 0.2079, 0.462, 0.9332], ["O", 0.1075, 0.5946, 0.7706], ["O", 0.9621, 0.4615, 0.4904], ["O", 0.7071, 0.0315, 0.966], ["O", 0.3352, 0.5311, 0.7641], ["Hf", 0.9759, 0.898, 0.7317], ["O", 0.4265, 0.5459, 0.6773], ["O", 0.6198, 0.1201, 0.4634], ["O", 0.7545, 0.7433, 0.8139], ["O", 0.012, 0.8904, 0.886], ["O", 0.2889, 0.7444, 0.805], ["O", 0.0433, 0.3157, 0.7487], ["O", 0.4473, 0.4758, 0.4981], ["O", 0.5946, 0.6033, 0.873], ["O", 0.0158, 0.4206, 0.5798], ["O", 0.2465, 0.0985, 0.6988], ["O", 0.3604, 0.9037, 0.75], ["O", 0.5391, 0.3567, 0.7335], ["O", 0.764, 0.4377, 0.5671], ["Ta", 0.8321, 0.3384, 0.9205], ["Ta", 0.8697, 0.1744, 0.6851], ["O", 0.3706, 0.3674, 0.9857], ["O", 0.4569, 0.9636, 0.4939], ["O", 0.9471, 0.6076, 0.6351], ["O", 0.7189, 0.4205, 0.8753], ["O", 0.1448, 0.1717, 0.879], ["Ta", 0.3173, 0.4087, 0.5351], ["Hf", 0.5149, 0.4137, 0.8849], ["Hf", 0.6745, 0.9255, 0.6231], ["O", 0.2828, 0.9429, 0.5702], ["O", 0.9704, 0.2707, 0.65], ["O", 0.2783, 0.2956, 0.4896], ["O", 0.524, 0.0716, 0.8955], ["O", 0.8198, 0.9086, 0.5787], ["O", 0.458, 0.7934, 0.9663], ["Ta", 0.7515, 0.5823, 0.8411], ["O", 0.8775, 0.5013, 0.7262], ["O", 0.6834, 0.5344, 0.6832], ["O", 0.9169, 0.2719, 0.9696], ["O", 0.8986, 0.7352, 0.7191], ["Ta", 0.0143, 0.7258, 0.8986], ["O", 0.419, 0.8082, 0.8733], ["O", 0.5518, 0.9198, 0.5757], ["O", 0.9919, 0.9477, 0.4978], ["O", 0.2073, 0.532, 0.5402], ["O", 0.2482, 0.9584, 0.8542], ["O", 0.7322, 0.7652, 0.6476]]}, "definitions": "The barrier for holes is the channel's valence edge less the insulator's, and that for electrons is the insulator's conduction edge less the channel's. By our own rule, the glass's valence edge passes over one filled level for every 20 anions, which in oxides usually puts it 0.2 to 0.7 eV under the highest, and with nitrogen can put it further. Its conduction edge passes over up to as many empty levels that are spread over fewer than ten atoms.", "run_times": ["r²SCAN and HSE06 on the channel's crystal in our DFT code (8 atoms): 26 s on 16 vCPUs (Intel Xeon).", "melt, quench and vibrations of the glass with PET-MAD, 6 runs (102 atoms): 1,448 to 2,273 s each on 4 vCPUs (AMD EPYC).", "r²SCAN relaxation of the glass in our DFT code, 6 runs (102 atoms): 154 to 651 s each on 16 vCPUs (AMD EPYC, Intel Xeon).", "levels of the glass in our DFT code, once with HSE06 and twice with dielectric-dependent PBE0, 6 runs (102 atoms): 283 to 591 s each on 16 vCPUs (AMD EPYC, Intel Xeon).", "melt and quench of the insulator on the channel with PET-MAD, 10 runs (206 atoms): 830 to 1,668 s each on 16 vCPUs (AMD EPYC, Intel Xeon).", "r²SCAN relaxation of the stack in our DFT code, 10 runs (206 atoms): 99 to 617 s each on 16 vCPUs (AMD EPYC, Intel Xeon)."]}